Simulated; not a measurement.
{"formula": "TbCd2", "space_group": "P6/mmm", "property": "Bader charges", "method": {"name": "r²SCAN, with Bader's analysis of the density", "program": "our DFT code", "known_error": "In our tests on ten compounds of lanthanides with 4f in the core, our DFT code's charge on the lanthanide was 0.03 to 0.08 e higher than VASP's, and no other element's differed by more."}, "notes": ["A Bader charge is not an oxidation state: in a salt it's usually smaller, and in an alloy it also counts how the atoms share the space.", "Our own script averages the atoms' charges, and gives any maximum of the density on a bond between two like atoms of a non-metal or metalloid to those atoms.", "Electrons between the atoms, as in an electride, count as an atom's unless the density has a maximum there.", "The remaining notes are on the crystal's structure and ground state.", "Tb is calculated as trivalent, with its 4f electrons held in the core, so their moment and levels are left out. Its PAW file is pslibrary's, regenerated with an added f projector that was set by agreement with VASP."], "caution": "The crystal's structure or ground state is in some doubt; see the notes after the results.", "structure": {"cell": {"a": 4.907, "c": 3.49}, "sites": [["Tb", "1a", 0, 0, 0], ["Cd", "2d", "1/3", "2/3", 0.5]], "relaxed_in": "r²SCAN", "starting_structure": "a measured one from the Crystallography Open Database"}, "values": {"mean_charges_e": {"Tb": 1.4, "Cd": -0.7}, "mean_basin_volumes_Å3": {"Tb": 19.9, "Cd": 26.4}}, "ground_state": {"method": "r²SCAN", "program": "our DFT code", "energy_above_hull_meV_per_atom": 0, "magnetic_order_without_4f_moments": "ferromagnetic", "kind_of_order_is_decided_in_this_method": false}, "notes_on_the_results": {"notes": ["The remaining notes are on the crystal's structure and ground state.", "The magnetic order is undecided, since the lowest states are too close to rank with confidence. DFT often gives a metal weak moments, outside its 4f shells, that the real one lacks, so this one's may not be real."]}, "run_times": {"this_property": ["Our DFT code, r²SCAN single point with Bader charges (3 atoms, 3,724 k-points, spin-polarised): 48 s on 4 vCPUs (AMD EPYC)."]}}